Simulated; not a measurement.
{"material": "amorphous P₁O₂.₁₄N₀.₂₄ on monolayer WS₂", "family": "amorphous insulators on monolayer channels", "design": {"channel": "WS2", "host": "P", "guest": null, "share": 0.1, "nitrogen": 0.1}, "what": "one periodic stack of amorphous P₁O₂.₁₄N₀.₂₄ and monolayer WS₂, with two interfaces", "formula": "W12H8N9O83P37S24", "method": "A stack is periodic, with one perfect trigonal prismatic sheet of 12 formula units between the two faces of a film of the insulator. The film was melted and quenched alone by the learned potential PET-MAD, with every mass set to 25 u, and four hydrogens on each face, which extra anions balance (two H₂O in an oxide). Restraints kept it within 21 Å, the anions apart, and each hydrogen on an anion near its face. That potential, with D3's dispersion, laid the sheet on the film and set the stack's height. Then r²SCAN+rVV10 relaxed its atoms for up to about eight steps at Γ, and r²SCAN at one other k-point lined up the sheet and the film's middle by the potentials at their atoms. The insulator's edges are medians over 4 cells of the glass alone, which PET-MAD quenched and r²SCAN relaxed. They are from PBE0 with 1/ε∞ of exact exchange, in one snapshot of PET-MAD's zero-point and 300 K vibrations. The sheet is cut from the 2H crystal, as r²SCAN+rVV10 relaxes that. Its edges are the free sheet's in HSE06, each moved as spin–orbit coupling moves r²SCAN's. The code is our DFT code, but for the crystal, the spin–orbit shifts and the glass's ε∞, which are VASP's.", "check_against_measurements": {"summary": "This method failed its check, against 20 barriers for holes by photoemission on MoS₂ and WS₂ of one or more layers. A change of insulator was 1.31 eV off (root mean square), where 0.5 was allowed and predicting no change gives 1.28. The values were 1.0 eV off, and the worst, one each of TiO₂ and ZnO, 2.5 eV. Three changes of channel on silica were 0.95 eV off, against 0.57. Six conduction edges by internal photoemission were from 0.4 eV too low to 1.4 eV too high. These figures are from before hydrogen was tethered to the anions in the melt. The channel's gap, which the barrier for electrons subtracts, is unchecked, as are the density, the permittivity and the bonds.", "properties": {}}, "caveats": ["The barriers rest on the dipoles of the film's faces, which the potential and the assumed amount of hydrogen set, and the standard errors leave that out. The potential feels no long-range field, and nothing keeps a film unpolarised. So a stack's barriers are for the film's middle, between faces whose own can differ by 2 eV. An insulator that is grown on a sheet may meet it quite differently, and its screening of the sheet's gap isn't included.", "A stack has a gap if r²SCAN gives it over 0.3 eV at its one k-point. The others are averaged in, and the mean is unsound if they are the majority.", "By our own rule, a cell is partly crystallised if its cations' strongest Bragg peak is over half a perfect crystal's. Glassy ones have 0.15 to 0.4 of it, and some lie between.", "The hybrid's gaps of these glasses can miss those of real films by about 2 eV either way. Silica's is 9.9 eV against a measured 8.9 (Afanas'ev and Stesmans, 2000).", "The quick quench leaves defects in some films, such as molecules of water, or silicon with under four anions."], "this_stack": {"electron_barrier_ev": 0.569, "hole_barrier_ev": 6.018, "r2scan_gap_at_one_k_point_ev": 1.286}, "mean_of_all_stacks": {"electron_barrier_ev": null, "hole_barrier_ev": null, "percent_with_a_gap": 43.75}, "partly_crystallised": false, "strongest_bragg_peak_of_the_cations": 0.259, "closest_pair_across_without_hydrogen": {"atoms": "S–O", "angstrom": 3.03}, "hydrogens_on_no_anion": 0, "oxygens_with_two_or_more_hydrogens": 2, "quench_ps": 15.6, "structure_from_learned_potential": {"lattice_angstrom": [[10.97, 0.0, 0.0], [-5.485, 9.5, 0.0], [0.0, 0.0, 28.528]], "sites_fractional": [["W", 0.1707, 0.6823, 0.0506], ["S", 0.8367, 0.3494, 0.9964], ["S", 0.8381, 0.3484, 0.1062], ["W", 0.3371, 0.0164, 0.0511], ["S", 0.0027, 0.6818, 0.9964], ["S", 0.0047, 0.6842, 0.1056], ["W", 0.1711, 0.1835, 0.0509], ["S", 0.8375, 0.8489, 0.9962], ["S", 0.8387, 0.851, 0.1063], ["W", 0.3377, 0.5167, 0.051], ["S", 0.0042, 0.1829, 0.996], ["S", 0.0051, 0.1841, 0.1053], ["W", 0.5045, 0.8494, 0.0506], ["S", 0.1707, 0.5153, 0.9959], ["S", 0.1708, 0.5161, 0.1054], ["W", 0.5041, 0.3495, 0.0523], ["S", 0.1707, 0.0162, 0.9961], ["S", 0.1704, 0.0178, 0.1055], ["W", 0.6713, 0.6834, 0.0515], ["S", 0.3397, 0.3506, 0.997], ["S", 0.3362, 0.3501, 0.1062], ["W", 0.8376, 0.0159, 0.0511], ["S", 0.5047, 0.6823, 0.9961], ["S", 0.5037, 0.6834, 0.106], ["W", 0.6703, 0.1825, 0.0512], ["S", 0.3375, 0.8503, 0.9957], ["S", 0.3373, 0.8496, 0.105], ["W", 0.8373, 0.5157, 0.0517], ["S", 0.5038, 0.1842, 0.9969], ["S", 0.5035, 0.1815, 0.1063], ["W", 0.0039, 0.8499, 0.0511], ["S", 0.6704, 0.5154, 0.9972], ["S", 0.671, 0.5168, 0.1068], ["W", 0.0044, 0.3497, 0.0509], ["S", 0.6712, 0.017, 0.9961], ["S", 0.6709, 0.0162, 0.1056], ["O", 0.7318, 0.7031, 0.7164], ["O", 0.1992, 0.1818, 0.7325], ["O", 0.8003, 0.6136, 0.835], ["O", 0.0485, 0.6824, 0.3414], ["N", 0.1646, 0.6676, 0.1984], ["O", 0.2673, 0.1595, 0.3077], ["O", 0.9027, 0.6743, 0.6606], ["P", 0.6632, 0.7617, 0.7517], ["P", 0.5714, 0.3155, 0.7814], ["O", 0.1161, 0.8489, 0.8064], ["O", 0.2919, 0.332, 0.4705], ["N", 0.8623, 0.1965, 0.2612], ["O", 0.6588, 0.3741, 0.7403], ["O", 0.4676, 0.7171, 0.2251], ["P", 0.3803, 0.4223, 0.5074], ["O", 0.1348, 0.9845, 0.637], ["P", 0.2397, 0.6431, 0.8494], ["P", 0.3166, 0.1424, 0.7253], ["O", 0.973, 0.1538, 0.7582], ["O", 0.6591, 0.3904, 0.8865], ["O", 0.0121, 0.9833, 0.2938], ["P", 0.8533, 0.1123, 0.4761], ["O", 0.1411, 0.5524, 0.2918], ["O", 0.4755, 0.6681, 0.3323], ["P", 0.0051, 0.9873, 0.5303], ["O", 0.5394, 0.8929, 0.3779], ["O", 0.0729, 0.1761, 0.3519], ["O", 0.7948, 0.8987, 0.7729], ["O", 0.9306, 0.9469, 0.3933], ["P", 0.1292, 0.1446, 0.3036], ["P", 0.132, 0.1958, 0.7848], ["P", 0.8819, 0.7654, 0.6917], ["N", 0.1981, 0.3646, 0.7933], ["P", 0.0419, 0.5496, 0.4676], ["P", 0.1721, 0.6866, 0.311], ["P", 0.0547, 0.7521, 0.3904], ["O", 0.8142, 0.0787, 0.8314], ["O", 0.8776, 0.7585, 0.2458], ["O", 0.3931, 0.9038, 0.218], ["P", 0.4311, 0.0963, 0.5733], ["O", 0.5488, 0.4171, 0.8151], ["P", 0.1247, 0.8285, 0.7514], ["P", 0.3793, 0.9086, 0.497], ["O", 0.4687, 0.9166, 0.775], ["O", 0.3252, 0.5441, 0.7191], ["O", 0.4098, 0.2008, 0.7713], ["P", 0.4619, 0.9339, 0.6423], ["P", 0.8127, 0.79, 0.3834], ["N", 0.9131, 0.018, 0.4988], ["O", 0.4819, 0.8213, 0.6255], ["O", 0.8021, 0.0536, 0.352], ["O", 0.897, 0.906, 0.6688], ["O", 0.3011, 0.8983, 0.6468], ["O", 0.6217, 0.1432, 0.4123], ["O", 0.5265, 0.0736, 0.6106], ["O", 0.7645, 0.9084, 0.2683], ["P", 0.0894, 0.7876, 0.5238], ["O", 0.5311, 0.0047, 0.6906], ["O", 0.642, 0.8269, 0.8899], ["O", 0.0656, 0.6408, 0.4232], ["O", 0.2019, 0.5896, 0.4762], ["O", 0.724, 0.0738, 0.7471], ["O", 0.5951, 0.8293, 0.7184], ["O", 0.9515, 0.1675, 0.426], ["O", 0.8047, 0.7728, 0.3283], ["P", 0.2259, 0.9412, 0.607], ["O", 0.5947, 0.5066, 0.6066], ["P", 0.2889, 0.6169, 0.5235], ["O", 0.6143, 0.2313, 0.8163], ["O", 0.537, 0.4465, 0.5162], ["O", 0.2935, 0.809, 0.8536], ["O", 0.12, 0.2386, 0.2651], ["P", 0.5042, 0.4084, 0.5717], ["N", 0.2984, 0.2393, 0.8906], ["P", 0.9281, 0.0893, 0.3788], ["O", 0.2451, 0.9768, 0.7348], ["P", 0.001, 0.2373, 0.2278], ["O", 0.6951, 0.9732, 0.4487], ["O", 0.218, 0.8573, 0.4879], ["O", 0.3802, 0.786, 0.526], ["O", 0.6804, 0.7302, 0.4079], ["P", 0.224, 0.8226, 0.22], ["O", 0.6402, 0.9872, 0.2188], ["N", 0.9235, 0.0786, 0.2007], ["O", 0.2739, 0.5735, 0.8858], ["O", 0.285, 0.6277, 0.7974], ["O", 0.0334, 0.1519, 0.6339], ["O", 0.9837, 0.8343, 0.5099], ["P", 0.6643, 0.2534, 0.8708], ["O", 0.9363, 0.4038, 0.4653], ["P", 0.7997, 0.0471, 0.2371], ["O", 0.8965, 0.7095, 0.398], ["O", 0.578, 0.1283, 0.8986], ["O", 0.1397, 0.7109, 0.7365], ["O", 0.0772, 0.3676, 0.2004], ["O", 0.5834, 0.5649, 0.886], ["O", 0.1587, 0.0729, 0.541], ["P", 0.9983, 0.0074, 0.6287], ["P", 0.4996, 0.8581, 0.2374], ["P", 0.2718, 0.5039, 0.7663], ["O", 0.173, 0.9095, 0.199], ["O", 0.3016, 0.759, 0.3467], ["O", 0.08, 0.6159, 0.8446], ["P", 0.5926, 0.001, 0.4195], ["N", 0.1419, 0.8095, 0.5752], ["O", 0.504, 0.8926, 0.2926], ["O", 0.4046, 0.5795, 0.5077], ["O", 0.0862, 0.8257, 0.8942], ["P", 0.4599, 0.7903, 0.3368], ["O", 0.3883, 0.1807, 0.6803], ["O", 0.9291, 0.9268, 0.5821], ["O", 0.2026, 0.8103, 0.2764], ["O", 0.4389, 0.909, 0.4492], ["O", 0.2071, 0.5506, 0.565], ["P", 0.8295, 0.0573, 0.7815], ["N", 0.2014, 0.2424, 0.8961], ["P", 0.1325, 0.7819, 0.8535], ["P", 0.8676, 0.8514, 0.2795], ["O", 0.4899, 0.2561, 0.5771], ["O", 0.9852, 0.829, 0.7356], ["O", 0.5655, 0.6619, 0.7854], ["O", 0.1625, 0.8973, 0.397], ["P", 0.567, 0.9505, 0.7369], ["O", 0.3527, 0.2098, 0.1969], ["N", 0.451, 0.0513, 0.5234], ["O", 0.346, 0.3755, 0.5624], ["O", 0.0129, 0.6288, 0.5102], ["P", 0.6633, 0.5146, 0.8548], ["O", 0.8254, 0.3088, 0.8679], ["H", 0.2876, 0.11, 0.2009], ["H", 0.0678, 0.6259, 0.1839], ["H", 0.1785, 0.5919, 0.214], ["H", 0.3602, 0.2488, 0.2278], ["H", 0.5768, 0.8495, 0.9048], ["H", 0.8421, 0.2321, 0.8585], ["H", 0.6081, 0.6664, 0.8839], ["H", 0.703, 0.9084, 0.8711]]}, "structure_after_r2scan": {"lattice_angstrom": [[10.97, 0.0, 0.0], [-5.485, 9.5, 0.0], [0.0, 0.0, 28.528]], "sites_fractional": [["W", 0.1614, 0.6988, 0.0451], ["S", 0.8275, 0.3657, 0.9898], ["S", 0.8282, 0.3648, 0.1], ["W", 0.328, 0.0329, 0.0451], ["S", 0.994, 0.6979, 0.9905], ["S", 0.9947, 0.6991, 0.1002], ["W", 0.162, 0.1996, 0.0448], ["S", 0.829, 0.8659, 0.9898], ["S", 0.8282, 0.8654, 0.0999], ["W", 0.3275, 0.5323, 0.0445], ["S", 0.9949, 0.199, 0.9896], ["S", 0.9955, 0.1996, 0.0995], ["W", 0.4952, 0.8669, 0.0449], ["S", 0.1605, 0.5328, 0.9898], ["S", 0.1613, 0.531, 0.0997], ["W", 0.4946, 0.366, 0.0452], ["S", 0.1617, 0.0323, 0.9901], ["S", 0.161, 0.0329, 0.1], ["W", 0.6624, 0.6992, 0.0448], ["S", 0.329, 0.3666, 0.9899], ["S", 0.3277, 0.3668, 0.1], ["W", 0.8287, 0.0324, 0.0449], ["S", 0.4957, 0.7006, 0.99], ["S", 0.4949, 0.6992, 0.0995], ["W", 0.6611, 0.199, 0.0448], ["S", 0.3278, 0.8661, 0.99], ["S", 0.3284, 0.8661, 0.1], ["W", 0.8278, 0.5318, 0.0453], ["S", 0.4942, 0.1997, 0.9901], ["S", 0.495, 0.1992, 0.1001], ["W", 0.9951, 0.8658, 0.045], ["S", 0.6618, 0.5318, 0.9902], ["S", 0.6615, 0.5327, 0.1002], ["W", 0.9946, 0.3655, 0.0446], ["S", 0.6621, 0.0326, 0.9898], ["S", 0.6623, 0.033, 0.1], ["O", 0.7321, 0.6959, 0.7169], ["O", 0.2159, 0.1861, 0.7323], ["O", 0.8205, 0.6227, 0.819], ["O", 0.0513, 0.657, 0.3444], ["N", 0.1487, 0.6575, 0.1984], ["O", 0.2579, 0.1445, 0.314], ["O", 0.9083, 0.678, 0.6607], ["P", 0.6595, 0.7531, 0.7511], ["P", 0.5907, 0.3243, 0.7757], ["O", 0.1286, 0.841, 0.8061], ["O", 0.2827, 0.3771, 0.4909], ["N", 0.8348, 0.1313, 0.2672], ["O", 0.6577, 0.3756, 0.7306], ["O", 0.4275, 0.6675, 0.2309], ["P", 0.3832, 0.4616, 0.5263], ["O", 0.1372, 0.9898, 0.642], ["P", 0.2355, 0.6257, 0.849], ["P", 0.3288, 0.1386, 0.7266], ["O", 0.9766, 0.1344, 0.7565], ["O", 0.7063, 0.4175, 0.8772], ["O", 0.0037, 0.9604, 0.2974], ["P", 0.8386, 0.1113, 0.4788], ["O", 0.1349, 0.5272, 0.2914], ["O", 0.4865, 0.6479, 0.3362], ["P", 0.9915, 0.9951, 0.5359], ["O", 0.5377, 0.872, 0.3794], ["O", 0.052, 0.1607, 0.3495], ["O", 0.7904, 0.8862, 0.7741], ["O", 0.9458, 0.9361, 0.3963], ["P", 0.1202, 0.1228, 0.303], ["P", 0.1378, 0.193, 0.7821], ["P", 0.8846, 0.7624, 0.6941], ["N", 0.1895, 0.359, 0.7881], ["P", 0.0621, 0.5594, 0.4768], ["P", 0.1727, 0.6621, 0.3115], ["P", 0.0639, 0.73, 0.3926], ["O", 0.8257, 0.0724, 0.8321], ["O", 0.897, 0.7177, 0.2585], ["O", 0.3898, 0.8787, 0.2188], ["P", 0.4262, 0.1123, 0.5777], ["O", 0.5676, 0.4228, 0.8095], ["P", 0.129, 0.8224, 0.7516], ["P", 0.3828, 0.9441, 0.4961], ["O", 0.4736, 0.9148, 0.7744], ["O", 0.3283, 0.5452, 0.7166], ["O", 0.4271, 0.1963, 0.7709], ["P", 0.4701, 0.9427, 0.6416], ["P", 0.823, 0.7729, 0.3892], ["N", 0.8849, 0.0177, 0.5087], ["O", 0.499, 0.8358, 0.6247], ["O", 0.7907, 0.0214, 0.3654], ["O", 0.8994, 0.9068, 0.6742], ["O", 0.3062, 0.8977, 0.6464], ["O", 0.6551, 0.1441, 0.3914], ["O", 0.527, 0.0819, 0.6107], ["O", 0.7574, 0.8518, 0.2658], ["P", 0.087, 0.8042, 0.5255], ["O", 0.5388, 0.008, 0.6908], ["O", 0.5923, 0.7896, 0.8864], ["O", 0.0684, 0.6164, 0.4263], ["O", 0.2263, 0.6283, 0.4863], ["O", 0.7312, 0.0685, 0.7477], ["O", 0.5991, 0.8271, 0.7172], ["O", 0.9647, 0.1599, 0.43], ["O", 0.8033, 0.7554, 0.3353], ["P", 0.2258, 0.9462, 0.6106], ["O", 0.6049, 0.5139, 0.6219], ["P", 0.3084, 0.6668, 0.5353], ["O", 0.6607, 0.2586, 0.8073], ["O", 0.5345, 0.4698, 0.5317], ["O", 0.2908, 0.7905, 0.8572], ["O", 0.1058, 0.21, 0.264], ["P", 0.506, 0.4258, 0.5869], ["N", 0.3428, 0.2285, 0.8821], ["P", 0.9402, 0.0744, 0.386], ["O", 0.2462, 0.9741, 0.7361], ["P", 0.9723, 0.1968, 0.2302], ["O", 0.7042, 0.983, 0.4463], ["O", 0.213, 0.8812, 0.4913], ["O", 0.3908, 0.8327, 0.5331], ["O", 0.6996, 0.7283, 0.4178], ["P", 0.2204, 0.8105, 0.2217], ["O", 0.6284, 0.9244, 0.216], ["N", 0.9119, 0.0447, 0.1999], ["O", 0.2678, 0.5443, 0.8811], ["O", 0.2806, 0.6217, 0.7954], ["O", 0.0323, 0.154, 0.6405], ["O", 0.9755, 0.8464, 0.5138], ["P", 0.699, 0.2744, 0.8637], ["O", 0.9743, 0.4101, 0.4834], ["P", 0.786, 0.9932, 0.2363], ["O", 0.9071, 0.6944, 0.4025], ["O", 0.5998, 0.1479, 0.8886], ["O", 0.1449, 0.7093, 0.7325], ["O", 0.0298, 0.3319, 0.2063], ["O", 0.6237, 0.5897, 0.877], ["O", 0.144, 0.0902, 0.5439], ["P", 0.9992, 0.0103, 0.6345], ["P", 0.4821, 0.8165, 0.2379], ["P", 0.2686, 0.5012, 0.7629], ["O", 0.178, 0.9093, 0.2056], ["O", 0.3027, 0.7277, 0.3475], ["O", 0.0772, 0.603, 0.8439], ["P", 0.6617, 0.0169, 0.3969], ["N", 0.1346, 0.8218, 0.5775], ["O", 0.5042, 0.865, 0.2929], ["O", 0.4259, 0.6248, 0.5264], ["O", 0.0792, 0.8152, 0.8922], ["P", 0.4618, 0.765, 0.3377], ["O", 0.3941, 0.1712, 0.6805], ["O", 0.9251, 0.9298, 0.5884], ["O", 0.2071, 0.7904, 0.2791], ["O", 0.438, 0.942, 0.4508], ["O", 0.2199, 0.6015, 0.5758], ["P", 0.834, 0.0472, 0.7824], ["N", 0.2366, 0.2109, 0.8878], ["P", 0.1315, 0.7684, 0.8541], ["P", 0.8704, 0.8156, 0.284], ["O", 0.475, 0.2674, 0.5885], ["O", 0.9873, 0.8227, 0.738], ["O", 0.557, 0.6523, 0.7833], ["O", 0.1709, 0.8756, 0.3978], ["P", 0.5729, 0.9492, 0.7366], ["O", 0.3149, 0.205, 0.1919], ["N", 0.4393, 0.085, 0.5256], ["O", 0.3538, 0.4121, 0.5814], ["O", 0.0126, 0.6463, 0.5101], ["P", 0.6917, 0.5331, 0.846], ["O", 0.8571, 0.315, 0.8642], ["H", 0.2732, 0.1052, 0.1979], ["H", 0.0517, 0.6227, 0.1846], ["H", 0.165, 0.5799, 0.2111], ["H", 0.3524, 0.2493, 0.2217], ["H", 0.5582, 0.7768, 0.9194], ["H", 0.8654, 0.2303, 0.8619], ["H", 0.6134, 0.699, 0.8795], ["H", 0.6752, 0.8818, 0.8834]]}, "definitions": "The barrier for holes is the channel's valence edge less the insulator's, and that for electrons is the insulator's conduction edge less the channel's. By our own rule, the glass's valence edge passes over one filled level for every 20 anions, which in oxides usually puts it 0.2 to 0.7 eV under the highest, and with nitrogen can put it further. Its conduction edge passes over up to as many empty levels that are spread over fewer than ten atoms.", "notes_on_the_results": {"why_null": "Most of this design's stacks have no gap, so charge can cross their interfaces and pin the line-up. The mean barriers are left null, as are those of each stack with no gap."}, "run_times": ["r²SCAN and HSE06 on the channel in our DFT code, 2 runs (3 to 12 atoms): 22 to 28 s each on 16 vCPUs (AMD EPYC, Intel Xeon).", "melt, quench and vibrations of the glass with PET-MAD, 6 runs (115 atoms): 1,892 to 2,780 s each on 4 vCPUs (AMD EPYC).", "r²SCAN relaxation of the glass in our DFT code, 4 runs (115 atoms): 360 to 850 s each on 16 vCPUs (AMD EPYC, Intel Xeon).", "levels of the glass in our DFT code, once with HSE06 and twice with dielectric-dependent PBE0, 4 runs (115 atoms): 270 to 405 s each on 16 vCPUs (AMD EPYC).", "r²SCAN relaxation of the glass in our DFT code, with no result, 2 runs: 661 to 1,967 s each on 16 vCPUs (AMD EPYC).", "melt and quench of the film with PET-MAD, 16 runs (137 atoms): 954 to 2,561 s each on 4 vCPUs (AMD EPYC, Intel Xeon).", "relaxation of the sheet on the film with PET-MAD and D3, 16 runs (173 atoms): 258 to 877 s each on 4 vCPUs (AMD EPYC, Intel Xeon).", "r²SCAN+rVV10 relaxation of the stack in our DFT code, 16 runs (173 atoms): 67 to 237 s each on 16 vCPUs (AMD EPYC, Intel Xeon)."]}